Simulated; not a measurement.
{"formula": "ScRuB4", "space_group": "Pbam", "property": "electric field gradients and quadrupole couplings", "method": {"name": "r²SCAN", "program": "dft", "known_error": "In our tests on 74 crystals, 83 quadrupole couplings of various elements lay typically 10% from the measured ones, and within 25% four times in five, though small ones can be far off."}, "notes": ["The gradients are for atoms at rest. Vzz is the tensor's principal value of largest size. A coupling is the size of eQVzz/h, for the isotope's tabulated quadrupole moment Q (Stone, IAEA, INDC(NDS)-0833, 2021). A site's number counts its element's sites in the structure's order."], "caution": "Some of these results are doubtful; see the notes after them.", "values": {"sites": {"Sc": {"Vzz_1e21_V_per_m2": 1.19, "asymmetry": 0.91, "isotope": "45Sc", "quadrupole_coupling_size_MHz": 6.31, "highest_NQR_line_MHz": 1.23}, "Ru": {"Vzz_1e21_V_per_m2": 3.67, "asymmetry": 0.73, "isotope": "101Ru", "quadrupole_coupling_size_MHz": 40.8, "highest_NQR_line_MHz": 11.3}, "B1": {"Vzz_1e21_V_per_m2": -0.99, "asymmetry": 0.29, "Vzz_axis": "at 19° to its shortest bond (to B)", "isotope": "11B", "quadrupole_coupling_size_MHz": 0.968, "highest_NQR_line_MHz": 0.491}, "B2": {"Vzz_1e21_V_per_m2": 0.82, "asymmetry": 0.36, "Vzz_axis": "along c", "isotope": "11B", "quadrupole_coupling_size_MHz": 0.806, "highest_NQR_line_MHz": 0.411}, "B3": {"Vzz_1e21_V_per_m2": -1.04, "asymmetry": 0.46, "Vzz_axis": "at 17° to its shortest bond (to B)", "isotope": "11B", "quadrupole_coupling_size_MHz": 1.02, "highest_NQR_line_MHz": 0.529}, "B4": {"Vzz_1e21_V_per_m2": -0.92, "asymmetry": 0.62, "Vzz_axis": "towards a neighbouring B", "isotope": "11B", "quadrupole_coupling_size_MHz": 0.903, "highest_NQR_line_MHz": 0.48}}}, "structure": {"cell": {"a": 5.834, "b": 11.251, "c": 3.439}, "sites": [["Sc", "4g", 0.1297, 0.1497, 0], ["Ru", "4g", 0.1424, 0.4064, 0], ["B", "4h", 0.0214, 0.6946, 0.5], ["B", "4h", 0.1146, 0.5489, 0.5], ["B", "4h", 0.1333, 0.9711, 0.5], ["B", "4h", 0.2048, 0.8136, 0.5]], "relaxed_in": "r²SCAN", "starting_structure": "a calculated one from the Open Quantum Materials Database"}, "ground_state": {"method": "r²SCAN", "program": "dft", "energy_above_hull_meV_per_atom": 25, "magnetic_order": "none"}, "notes_on_the_results": {"notes": ["By Löwdin's projections, B1's p orbital along the axis of Vzz holds 0.92 electrons, and the two across it 0.85 each on average; B3's p orbital along the axis of Vzz holds 0.92 electrons, and the two across it 0.86 each on average; B4's p orbital along the axis of Vzz holds 0.90 electrons, and the two across it 0.85 each on average. These counts move charge from anions to cations, so they compare only between sites with like neighbours, and to about 0.03 electron. In our tests an imbalance of under 0.2 electron followed the gradient poorly.", "At Sc and Ru, a coarser mesh of k-points may change the gradient by up to a quarter, or by 0.04 × 10²¹ V/m² where it is small.", "Where the asymmetry is near 1, Vzz's sign and axis say little."]}, "run_times": {"this_property": ["r²SCAN single point with electric field gradients, 2 runs (24 atoms): 11 s (360 k-points) and 28 s (832 k-points) on 16 vCPUs (Intel Xeon).", "r²SCAN single point (24 atoms, 360 k-points): 18 s on 16 vCPUs (Intel Xeon).", "Together these used 15 vCPU-minutes."]}}